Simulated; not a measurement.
{"formula": "Na2SnTeS4", "space_group": "I-4", "property": "spin–orbit splittings at the band edges", "method": {"name": "r²SCAN with spin–orbit coupling", "program": "dft", "known_error": "In our tests on 11 semiconductors with no atom heavier than tellurium, r²SCAN's split-off energies were typically 5% under the measured ones (in Carrier and Wei, arXiv:cond-mat/0403409), while its gaps are usually too narrow, and its spin splittings have had only one test against measurement (Sakano et al., arXiv:1205.3005)."}, "notes": ["The bands, and so the gap, were made self-consistent with spin–orbit coupling, with no atom moved.", "Coordinates of k are in the reciprocal axes of the conventional cell.", "The remaining notes are on the crystal's structure and ground state.", "The gap in r²SCAN+rVV10 is typically 20 to 30% too narrow, by our tests."], "values": {"r²SCAN_gap_without_the_coupling_eV": 2.02, "r²SCAN_gap_with_the_coupling_eV": 2.0, "valence_top_at": "near k = (0.57, 0.31, 0)", "conduction_bottom_at": "near k = (0.17, 0.32, 0)", "valence_spin_splitting_meV": 20, "valence_spin_splitting_coefficient_α_eV_Å": 0.07, "conduction_spin_splitting_meV": 23}, "structure": {"cell": {"a": 7.439, "c": 7}, "sites": [["Na", "2a", 0, 0, 0], ["Na", "2c", 0, 0.5, 0.25], ["Sn", "2b", 0, 0, 0.5], ["Te", "2d", 0, 0.5, 0.75], ["S", "8g", 0.1759, 0.1844, 0.7148]], "relaxed_in": "r²SCAN+rVV10", "starting_structure": "a calculated one from the Alexandria database"}, "ground_state": {"method": "r²SCAN+rVV10", "program": "dft", "energy_above_hull_meV_per_atom": 77, "magnetic_order": "none"}, "notes_on_the_results": {"notes": ["Without the coupling, neither edge is a threefold level that lies clear of the other bands, so no split-off energy is given.", "Spins at the valence edge: the band's two branches lie 20 meV apart. The edge lies 0.170 Å⁻¹ from the zone-boundary point k = (0.5, 0.5, 0), where time reversal makes them meet, and 8.1 meV higher than the band there. Near that point they part by 2αk, with a linear coefficient α of 0.07 eV Å roughly along [1 −3 0] and next to nothing across it. The spins keep mostly to one axis, along [2 −3 0]. Their component along it makes up 91% of their squared length, with each direction of k weighted by its splitting squared. The points that are equivalent to it, or nearly, have other axes, and over them all the share is 48%. Rashba's pattern makes up 4% of the spins' squared length, with the same weights.", "Spins at the conduction edge: the band's two branches lie 23 meV apart. The edge is a valley away from the k-points at which time reversal makes them meet, so it has no linear coefficient. Of such points the band comes nearest to the edge at the zone-boundary point k = (1, 0, 0), 166 meV higher, near which its branches part by 2αk, with α of 0.06 eV Å across [0 0 1] and next to nothing along it."]}, "run_times": {"this_property": ["r²SCAN single point, 2 runs (8 atoms): 7 s (45 k-points) and 14 s (192 k-points) on 4 vCPUs (Intel Xeon).", "r²SCAN single point with band energies, 3 runs (8 atoms, 45 k-points): from 11 s (bands at 30 k-points) to 17 s (bands at 43 k-points) on 4 vCPUs (Intel Xeon), summing to 40 s.", "r²SCAN+SOC single point with band energies (8 atoms, 45 k-points, with a search for the band edges over many further k-points): 20 s on 16 vCPUs (Intel Xeon).", "Together these used 9.4 vCPU-minutes."]}}